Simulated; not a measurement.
{"formula": "LiSr2Si3", "space_group": "Fddd", "property": "plasma frequency and Fermi velocity", "method": {"name": "r²SCAN", "program": "The DFT code and BoltzTraP2 26.3.1", "known_error": "In our tests on 28 metals, its plasma frequencies missed the measured ones by 13% in the median and were mostly too high, most of all in the magnets Fe and FeSn, at 1.7 and 2.6 times the measured."}, "notes": ["BoltzTraP2 interpolated the bands from 200 irreducible k-points. The sums over the Fermi surface are at 300 K, without spin–orbit coupling. The plasma frequency is Drude's, unscreened. All electrons are taken to have one mean free path λ, which isn't calculated. Correlations that make electrons heavier are left out."], "caution": "Some of these results are doubtful; see the notes after them.", "structure": {"origin_choice": 2, "cell": {"a": 8.523, "b": 14.813, "c": 18.245}, "sites": [["Li", "16f", 0.125, 0.2922, 0.125], ["Sr", "16g", 0.125, 0.125, 0.0009], ["Sr", "16g", 0.125, 0.125, 0.5006], ["Si", "16f", 0.125, 0.4642, 0.125], ["Si", "32h", 0.1154, 0.2949, 0.878]], "relaxed_in": "r²SCAN", "starting_structure": "a calculated one from the Materials Project"}, "values": {"plasma_frequency_eV": 0.33, "rms_fermi_velocity_1e5_m_per_s": 1.34, "resistivity_times_mean_free_path_1e-16_ohm_m2": 650, "lowest_plasma_frequency_eV": 0.25, "highest_plasma_frequency_eV": 0.41, "resistivity_times_mean_free_path_along_best_axis_1e-16_ohm_m2": 440, "resistivity_times_mean_free_path_along_worst_axis_1e-16_ohm_m2": null}, "ground_state": {"method": "r²SCAN", "program": "dft", "energy_above_hull_meV_per_atom": 0, "magnetic_order": "none"}, "notes_on_the_results": {"notes": ["The plasma frequency is 0.41 eV along b, 0.31 along a and 0.25 along c, with a root mean square of 0.33. On their own k-mesh, these sums have 0.056 states per eV and atom at the Fermi level.", "The resistivity times λ is 440 × 10⁻¹⁶ Ω m² along b, 711 along a and 1100 along c, with a harmonic mean of 650. A product of over 999 isn't given as a value, since it is only rough, and the k-mesh's noise can make it far too low.", "In this method it has few carriers, whose number rests on a slight overlap of the bands, so these figures are only rough.", "The remaining notes are on the crystal's structure and ground state.", "The ground state's bands, in r²SCAN, touch or overlap only slightly, and that functional can close a real gap."]}, "run_times": {"this_property": ["r²SCAN single point with band energies, 5 runs (24 atoms, 96 k-points): from 18 s (bands at 37 k-points) to 55 s (bands at 320 k-points) on 16 vCPUs (AMD EPYC), summing to 2.7 min.", "BoltzTraP2, band interpolation and Boltzmann transport, 3 runs (24 atoms, 7 bands): from 2 s (37 irreducible k-points) to 3 s (95 irreducible k-points) on 4 vCPUs (AMD EPYC), summing to 7 s.", "Together these used 44 vCPU-minutes."]}}